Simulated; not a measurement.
{"formula": "KGaSi", "space_group": "P-6m2", "property": "relaxed structure and formation energy", "method": {"name": "r²SCAN", "program": "dft", "known_error": "On alloys and other crystals with few anions or none in our tests, it missed measured formation enthalpies by 0.05 eV per atom and volumes by 1.5% on average. Its competing phases and elements may have used any of our builds. Put on one zero, their energies agreed within 0.13 meV per atom in nine of ten, but about one magnetic run in fifty ended in another state."}, "notes": ["A learned potential took the relaxation's first steps, and DFT finished it. No distortion of lower symmetry was looked for, except any that an order of spins or orbitals brings, so the crystal may be unstable against one.", "The hull is built from a list of measured and predicted phases of these elements, in the same method. Most of those were relaxed by a learned potential and then loosely by DFT, which in a few left the potential's cell as it was.", "The formation energy is relative to bcc K, α-Ga and diamond Si."], "caution": "Some of these results are doubtful; see the notes after them.", "structure": {"cell": {"a": 4.147, "c": 5.444}, "sites": [["K", "1a", 0, 0, 0], ["Ga", "1d", "1/3", "2/3", 0.5], ["Si", "1f", "2/3", "1/3", 0.5]], "relaxed_in": "r²SCAN", "before_relaxation": {"source": "a calculated one from the Alexandria database", "space_group": "P-6m2", "cell": {"a": 4.187, "c": 5.481}, "sites": [["K", "1a", 0, 0, 0], ["Ga", "1d", "1/3", "2/3", 0.5], ["Si", "1f", "2/3", "1/3", 0.5]]}}, "values": {"formation_energy_eV_per_atom": -0.193, "energy_above_hull_meV_per_atom": 0, "cohesive_energy_eV_per_atom": 2.98, "band_gap_eV": 0.33, "gap_is_direct": false, "least_direct_gap_eV": 0.72, "density_g_per_cm3": 2.8, "volume_Å3_per_atom": 27.03, "magnetic_order": "none", "dimensions_of_bonding": 3, "is_polar": false, "nearest_neighbours_Å": {"Ga–Si": 2.39, "K–Ga": 3.63}, "neighbours": {"K": "6 Ga at 3.63 Å, 6 Si at 3.63 Å and 6 K at 4.15 Å", "Ga": "3 Si at 2.39 Å and 6 K at 3.63 Å", "Si": "3 Ga at 2.39 Å and 6 K at 3.63 Å"}, "lowest_mixture_of_other_formulas": [{"formula": "KGa3", "space_group": "I-4m2", "share_of_atoms": 0.444, "formation_energy_eV_per_atom": -0.23, "structure_is_from": "the Materials Project"}, {"formula": "KSi", "space_group": "P-43n", "share_of_atoms": 0.444, "formation_energy_eV_per_atom": -0.142, "structure_is_from": "the Materials Project"}, {"formula": "Si", "share_of_atoms": 0.111}], "energy_above_that_mixture_meV_per_atom": -28}, "notes_on_the_results": {"notes": ["With a gap as narrow as this crystal's, r²SCAN can put the wrong valley lowest, as it does in Ge.", "Another structure of this formula, one from OQMD in space group P6_3/mmc, lies 2 meV per atom below the crystal, which counts as a tie, and has nearly the same volume.", "No moments survive from a start with parallel spins.", "The band gap is indirect, from A to H. The least direct gap lies at H.", "In r²SCAN, a gap as narrow as this crystal's is often half the real one, or less."]}, "run_times": {"relaxation_and_ground_state": ["The learned potential PET-MAD, first guess at the structure, which DFT may not use (3 atoms): 14 s on 4 vCPUs (AMD EPYC).", "r²SCAN single point, 2 runs (3 atoms): 6 s (180 k-points, spin-polarised) and 6 s (567 k-points) on 4 vCPUs (Intel Xeon).", "r²SCAN relaxation (3 atoms, 294 k-points, 5 steps): 8 s on 4 vCPUs (Intel Xeon).", "r²SCAN single point with band energies, 2 runs (3 atoms, 384 k-points): 6 s (bands at 20 k-points) and 7 s (bands at 148 k-points) on 4 vCPUs (Intel Xeon).", "Together these used 3.1 vCPU-minutes."]}}